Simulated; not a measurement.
{"formula": "SrPd2In3", "space_group": "C2/m", "property": "electric field gradients and quadrupole couplings", "method": {"name": "r²SCAN", "program": "our DFT code", "known_error": "In our tests on 74 crystals, 83 quadrupole couplings of various elements lay typically 10% from the measured ones, and within 25% four times in five, though small ones can be far off."}, "notes": ["The gradients are for atoms at rest. Vzz is the tensor's principal value of largest size. A coupling is the size of eQVzz/h, for the isotope's tabulated quadrupole moment Q (Stone, IAEA, INDC(NDS)-0833, 2021). A site's number counts its element's sites in the structure's order.", "Spin–orbit coupling is left out, which can move the gradients at and beside In. In our tests it moved some heavy elements' by next to nothing, and Bi's in Bi₂Se₃ by over half."], "caution": "Some of these results are doubtful; see the notes after them.", "values": {"sites": {"Sr1": {"Vzz_1e21_V_per_m2": 1.23, "asymmetry": 0.42, "isotope": "87Sr", "quadrupole_coupling_size_MHz": 9.08, "highest_NQR_line_MHz": 1.49}, "Sr2": {"Vzz_1e21_V_per_m2": 2.23, "asymmetry": 0.97, "isotope": "87Sr", "quadrupole_coupling_size_MHz": 16.4, "highest_NQR_line_MHz": 2.52}, "Pd1": {"Vzz_1e21_V_per_m2": 5.5, "asymmetry": 0.09, "isotope": "105Pd", "quadrupole_coupling_size_MHz": 87.8, "highest_NQR_line_MHz": 26.3}, "Pd2": {"Vzz_1e21_V_per_m2": 1.46, "asymmetry": 0.35, "isotope": "105Pd", "quadrupole_coupling_size_MHz": 23.2, "highest_NQR_line_MHz": 6.82}, "Pd3": {"Vzz_1e21_V_per_m2": -4.04, "asymmetry": 0.2, "isotope": "105Pd", "quadrupole_coupling_size_MHz": 64.5, "highest_NQR_line_MHz": 19.2}, "In1": {"Vzz_1e21_V_per_m2": -11.0, "asymmetry": 0.59, "Vzz_axis": "towards a neighbouring Pd", "isotope": "115In", "quadrupole_coupling_size_MHz": 205, "highest_NQR_line_MHz": 33.1}, "In2": {"Vzz_1e21_V_per_m2": 15.7, "asymmetry": 0.25, "Vzz_axis": "at 82° to its shortest bond (to Pd)", "isotope": "115In", "quadrupole_coupling_size_MHz": 294, "highest_NQR_line_MHz": 48.7}, "In3": {"Vzz_1e21_V_per_m2": -6.29, "asymmetry": 0.15, "Vzz_axis": "at 25° to its shortest bond (to Pd)", "isotope": "115In", "quadrupole_coupling_size_MHz": 117, "highest_NQR_line_MHz": 19.5}, "In4": {"Vzz_1e21_V_per_m2": 6.63, "asymmetry": 0.93, "Vzz_axis": "along b", "isotope": "115In", "quadrupole_coupling_size_MHz": 124, "highest_NQR_line_MHz": 19.1}, "In5": {"Vzz_1e21_V_per_m2": -8.13, "asymmetry": 0.08, "Vzz_axis": "at 36° to its shortest bond (to Pd)", "isotope": "115In", "quadrupole_coupling_size_MHz": 152, "highest_NQR_line_MHz": 25.3}}}, "structure": {"cell": {"a": 17.825, "b": 4.503, "c": 11.055, "beta": 109.16}, "sites": [["Sr", "2a", 0, 0, 0], ["Sr", "4i", 0.1592, 0, 0.7069], ["Pd", "4i", 0.2002, 0, 0.1286], ["Pd", "4i", 0.3645, 0, 0.556], ["Pd", "4i", 0.4761, 0, 0.2252], ["In", "2d", 0, 0.5, 0.5], ["In", "4i", 0.0423, 0, 0.3484], ["In", "4i", 0.218, 0, 0.3911], ["In", "4i", 0.3285, 0, 0.04], ["In", "4i", 0.3724, 0, 0.8033]], "relaxed_in": "r²SCAN", "starting_structure": "a calculated one from the Alexandria database"}, "ground_state": {"method": "r²SCAN", "program": "our DFT code", "energy_above_hull_meV_per_atom": 37, "magnetic_order": "none"}, "notes_on_the_results": {"notes": ["At In1, a coarser mesh of k-points changes the gradient by 5%.", "By Löwdin's projections, In1's p orbital along the axis of Vzz holds 0.77 electrons, and the two across it 0.70 each on average; In2's p orbital along the axis of Vzz holds 0.58 electrons, and the two across it 0.76 each on average; In5's p orbital along the axis of Vzz holds 0.75 electrons, and the two across it 0.68 each on average. These counts move charge from anions to cations, so they compare only between sites with like neighbours, and to about 0.03 electron. In our tests an imbalance of under 0.2 electron followed the gradient poorly.", "The gradient at Pd1, Pd2 and Pd3 is what is left of large parts that cancel. In our repeats of gradients over 0.3 × 10²¹ V/m² that passed our other checks, our DFT code's and VASP's sizes differed by over a quarter at 3 of 36 sites of Pd and 12 of 55 of Pt.", "At Sr1, Sr2, Pd1, Pd2 and Pd3, a coarser mesh of k-points may change the gradient by up to a quarter, or by 0.04 × 10²¹ V/m² where it is small.", "Where the asymmetry is near 1, Vzz's sign and axis say little."]}, "run_times": {"this_property": ["Our DFT code, r²SCAN single point with electric field gradients, 2 runs (18 atoms): 36 s (225 k-points) and 83 s (480 k-points) on 16 vCPUs (Intel Xeon).", "Our DFT code, r²SCAN single point (18 atoms, 225 k-points): 74 s on 16 vCPUs (Intel Xeon).", "Together these used 51 vCPU-minutes."]}}